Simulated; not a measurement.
{"formula": "Y3PdPt2InSn2", "space_group": "Amm2", "property": "orbital make-up of the electronic states", "method": {"name": "r²SCAN, with Löwdin's projections of the states", "program": "our DFT code", "known_error": "In our tests on 61 crystals, our DFT code and VASP agreed within 0.05 eV on a centre and 1 point on a share nine times in ten, but another choice of orbitals often changes a share by 10 to 60% of itself, and typically moves a centre by 0.1 eV, or by 0.3 for an early metal's d and 0.7 for a metal's p."}, "notes": ["Our DFT code projects the states on free atoms' orbitals, made orthogonal by Löwdin's method, and our own script averages over energy, so counts and shares are approximate.", "A shell's centre is the mean energy of the middle 80% of its filled states, over all its element's atoms, and its marks are the means around their 10% and 90% points. Its count includes its share of the bonds, so a formally empty shell has one too.", "Energies are from the Fermi level, and states are counted down to −12 eV, or −17 for Y 4d, In 5s, In 5p, Sn 5s and Sn 5p. A shell may have gaps between its marks, so its centre is a mean and needn't be a level. Weight in a distant band can pull a mark far out, and the centre too.", "Densities of states are of both spins, and are converged to about 5%, except beside narrow peaks and in dips. Those at the Fermi level are averaged over about 0.1 eV, so beside a steep edge they take in its tail.", "The rest of the states lies in shells that aren't named, such as most elements' outer s, or in no orbital, as between the atoms. Most metals' empty p shells aren't projected on, so their neighbours' counts and shares take in part of that weight.", "The d shell of Y is wide enough to take in part of the neighbours' states, so its weight in the filled states and at the Fermi level can be too high.", "These states are calculated without spin–orbit coupling, which would split In 5p, Pt 5d and Sn 5p."], "structure": {"cell": {"a": 3.87, "b": 13.22, "c": 7.596}, "sites": [["Y", "2a", 0, 0, 0], ["Y", "4d", 0, 0.2028, 0.3828], ["Pd", "2a", 0, 0, 0.5953], ["Pt", "4e", 0.5, 0.1669, 0.0876], ["In", "2b", 0.5, 0, 0.3295], ["Sn", "4e", 0.5, 0.1302, 0.7171]], "relaxed_in": "r²SCAN", "starting_structure": "a calculated one from the Open Quantum Materials Database"}, "values": {"filled_shells": {"Y 4d": {"electrons_per_atom": 2.1, "centre_eV": -2.67, "lower_mark_eV": -6.2, "upper_mark_eV": -0.4}, "Pd 4d": {"electrons_per_atom": 9.3, "centre_eV": -3.73, "lower_mark_eV": -4.9, "upper_mark_eV": -2.5}, "Pt 5d": {"electrons_per_atom": 9.0, "centre_eV": -3.51, "lower_mark_eV": -4.4, "upper_mark_eV": -2.3}, "In 5s": {"electrons_per_atom": 1.1, "centre_eV": -6.04, "lower_mark_eV": -7.6, "upper_mark_eV": -2.1}, "In 5p": {"electrons_per_atom": 2.3, "centre_eV": -2.61, "lower_mark_eV": -5.9, "upper_mark_eV": -0.5}, "Sn 5s": {"electrons_per_atom": 1.3, "centre_eV": -7.93, "lower_mark_eV": -9.5, "upper_mark_eV": -2.9}, "Sn 5p": {"electrons_per_atom": 2.9, "centre_eV": -3.04, "lower_mark_eV": -5.6, "upper_mark_eV": -0.6}}, "states_at_the_fermi_level_per_eV_per_atom": 0.36, "mean_states_per_eV_per_atom_in_ranges_from_the_fermi_level": {"−1.5 to 0 eV": 0.5, "−0.3 to 0 eV": 0.41, "0 to 0.3 eV": 0.35, "0 to 1.5 eV": 0.42}, "shares_at_the_fermi_level_percent": {"Y 4d": 42, "Sn 5p": 18, "Pt 5d": 9, "In 5p": 8, "Pd 4d": 4, "Sn 5s": 2, "In 5s": 1, "the rest": 16}, "states_at_the_fermi_level_per_eV_per_atom_of_its_element": {"Y 4d": 0.45, "Pd 4d": 0.13, "Pt 5d": 0.15, "In 5s": 0.027, "In 5p": 0.28, "Sn 5s": 0.029, "Sn 5p": 0.29}}, "ground_state": {"method": "r²SCAN", "program": "our DFT code", "energy_above_hull_meV_per_atom": 0, "magnetic_order": "none"}, "notes_on_the_results": {"notes": ["Within 1.5 eV of the Fermi level the density of states, per eV and atom and averaged over about 0.1 eV, is highest (0.68) at +1.45 eV. Within 1.5 eV of the Fermi level it is lowest (0.27) at +0.65 eV."]}, "run_times": {"this_property": ["Our DFT code, r²SCAN single point with density of states (9 atoms, 324 k-points, 1,700-point k-mesh for the density of states): 55 s on 16 vCPUs (AMD EPYC)."]}}